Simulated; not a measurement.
{"formula": "Sc2MgPt2", "space_group": "P4/mbm", "property": "Bader charges", "method": {"name": "r²SCAN, with Bader's analysis of the density", "program": "our DFT code", "known_error": "In our tests on over 100 crystals, our DFT code's and VASP's mean charges of an element differed by 0.01 e in the median, and by about 0.3 e at most, in perchlorates, where our DFT code's match a calculation with all the electrons."}, "notes": ["A Bader charge is not an oxidation state: in a salt it's usually smaller, and in an alloy it also counts how the atoms share the space.", "Our own script averages the atoms' charges, and gives any maximum of the density on a bond between two like atoms of a non-metal or metalloid to those atoms.", "Electrons between the atoms, as in an electride, count as an atom's unless the density has a maximum there.", "The values leave out spin–orbit coupling."], "structure": {"cell": {"a": 7.432, "c": 3.447}, "sites": [["Sc", "4g", 0.1586, 0.6586, 0], ["Mg", "2b", 0, 0, 0.5], ["Pt", "4h", 0.3602, 0.8602, 0.5]], "relaxed_in": "r²SCAN", "starting_structure": "a calculated one from the Open Quantum Materials Database"}, "values": {"mean_charges_e": {"Sc": 1.64, "Mg": 1.35, "Pt": -2.31}, "mean_basin_volumes_Å3": {"Sc": 10.9, "Mg": 8.9, "Pt": 32.3}}, "ground_state": {"method": "r²SCAN", "program": "our DFT code", "energy_above_hull_meV_per_atom": 19, "magnetic_order": "none"}, "run_times": {"this_property": ["Our DFT code, r²SCAN single point with Bader charges (10 atoms, 450 k-points): 22 s on 4 vCPUs (AMD EPYC)."]}}